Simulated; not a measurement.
{"fragment": "Ni", "formula": "Ni", "covered_by": "O*, 6 in the cell, or 6.4 a nm²", "face": "NiAl(110)", "about": "Part of a network of reactions for the thermal atomic layer deposition of NiAl on itself. The slab was cut from the crystal at rev-vdW-DF2's lattice (a = 2.881 Å), and is 6.2 Å thick, with its lowest 50% of atoms held and Al and Ni outermost. In rev-vdW-DF2 it had the lowest surface energy of 8 endings of 5 low-index faces that aren't polar, each in its smallest cell, at chemical potentials midway between those of the film's equilibria with its two neighbouring solids. In rev-vdW-DF2's tests of this slab with Cl, CO and an adatom, a finer k-mesh than the energies' moved an energy of adsorption by up to 0.02 eV (1.2%), a wider cell (where the site was the same) by 0.01 eV (1.1%), and more held layers by 0.04 eV (2.9%), where the percentages are of those energies' mean size.", "method": "Plane-wave PAW DFT in our DFT code. rev-vdW-DF2 made the structures and vibrations, from starts that learned potentials proposed, and r²SCAN+rVV10, optB88-vdW and RPBE are single points on those structures. optB88-vdW is close kin to rev-vdW-DF2, so their agreement shows little. RPBE has no dispersion, so it binds large fragments too weakly, to the slab and to each other. A star marks what is adsorbed. Energies are electronic, with no zero-point energy unless they say so. PET-MAD ran with D3 dispersion. The slab is Al32Ni32, with its lowest 32 atoms held, in a cell of 0.94 nm² by 20 Å, with a dipole correction. Its k-mesh is 2×2 shifted for structures and 3×3 for energies, which are extrapolated from a Gaussian smearing of 0.2 eV. Each energy had a search for lower electronic states. rev-vdW-DF2's also tested for a magnet, and the other methods have spin only where it found one. In a bond or a structure the slab's atoms are marked (s) and the layer's (l), and z is from the slab's highest atom under the layer alone. Atoms count as bonded within 1.22 times the sum of their covalent radii plus 0.1 Å, and hollows of different stacking aren't told apart. Wavenumbers are with the slab held still, so by the reduced mass the stretch of a bond to one of its atoms is too low, by up to about half where that atom is much the lighter. The layer is held still too, so the stretch of a heavy atom's bond to one of its light atoms can be several times too low. The layer's copies are spectators, and whatever the equation names is added to them. Every structure has that same count, which stay whole on the slab but are arranged anew, and its energy is taken against the layer alone, as its own search arranged it, which needn't be the lowest way. What is added can squeeze the spectators into the rest of a small cell, which can cost more than on a wide face at this coverage. Only a metal atom that is added, bare or in a complex, may bond to spectators, and not if one of its ligands is their like. Any other bond to one counts as another species, and so as another step. Whether such a layer would form, or last at a process's temperature, isn't tested here.", "the_layer_alone_in_rev-vdW-DF2": {"copies_by_their_bonds": {"O to 2 Al and 1 Ni": 6}}, "known_errors": ["Against 9 binding energies of H, O and small molecules on Ru, Rh and Ir, derived from measurements, the mean absolute error was 0.33 eV (29% of the mean size) in rev-vdW-DF2, 0.49 (43%) in r²SCAN+rVV10, 0.33 (29%) in optB88-vdW and 0.29 (25%) in RPBE. In rev-vdW-DF2, all of them were too strong. RPBE's error is mostly that of NH₃ and two alkanes, which it binds too weakly or not at all. In rev-vdW-DF2, 7 differences between them of over 0.2 eV (0.61 on average) were 25% off, and 100% had the right sign. So rev-vdW-DF2 missed our pass mark (0.2 eV and 25%, with differences under 50% off and 85% right in sign). Trends between faces are barely tested. No measured case had a halogen, a precursor or a large ligand, or was on Mo or a compound.", "That check is of clean faces. Among spectators only two values were checked, water's binding among O on Ru and CO's barrier to burning among O on Rh (with 0.44 of a layer, against the measured 0.5), and the mean absolute error was 0.18 eV (20% of the mean size) in rev-vdW-DF2, 0.33 (37%) in r²SCAN+rVV10, 0.18 (21%) in optB88-vdW and 0.27 (30%) in RPBE. These are too few for a pass.", "A lower arrangement may exist. A fragment that is no step's reactant has seldom had such a start.", "Of 161 random states and tops on covered faces, a search twice as long from another seed found one lower by over 0.1 eV for 29 (18%), by 1.12 eV at most, and only a higher one for 25. It found one for 1 of the 2 that had none.", "In 14 random cases with no spin in the narrower cells, VASP's r²SCAN+rVV10 gave the saddles' heights over their two ends within 0.008 eV of this program's on average (1.0% of their mean size), and 0.04 eV at worst."], "search": "The learned potential PET-MAD relaxed 72 starts, and then 32 changes to the lowest. Another learned potential relaxed the lowest again. DFT relaxed 4 of the proposed structures.", "reaction": "Ni(solid) → Ni*", "its_energy_eV": {"covered": {"rev-vdW-DF2": 1.03, "r²SCAN+rVV10": 1.28, "optB88-vdW": 0.98, "RPBE": 0.92, "range": "0.36 eV, 34% of their mean size (0.30 eV without RPBE)", "signs": "agree"}, "clean": {"rev-vdW-DF2": 0.96, "r²SCAN+rVV10": 1.2, "optB88-vdW": 0.92, "RPBE": 0.87}}, "rise_from_the_clean_face_eV": {"rev-vdW-DF2": 0.07, "r²SCAN+rVV10": 0.08, "optB88-vdW": 0.07, "RPBE": 0.06, "range": "0.02 eV, of values near zero (0.01 eV without RPBE)", "signs": "agree"}, "in_rev-vdW-DF2": {"bonded": "Ni to 2 Al and 2 Ni", "bonded_on_the_clean_face": "Ni to 2 Al and 2 Ni", "bonds_to_the_slab_Å": {"Ni1–Al(s)": [2.32, 2.48], "Ni1–Ni(s)": [2.37, 2.37]}, "bader_charge_e": -0.61, "work_function_eV": {"the_layer_alone": 5.46, "with_it": 5.15}, "wavenumbers_cm-1": "102 139 202", "to_the_nearest_spectators_Å": ["Ni1–O(l) 3.44", "Ni1–O(l) 3.44", "Ni1–O(l) 4.44"], "structure_Å": "Ni1 0.00 0.00 1.21; Al(s) -1.81 1.28 0.10; Al(s) 1.37 -0.97 -0.39; Ni(s) 0.62 1.38 -0.62; Ni(s) -1.10 -1.05 -0.62; O(l) -1.69 2.95 0.69; O(l) -3.35 0.61 0.69; O(l) 3.34 2.88 0.72"}, "run_times": ["a search for a fragment's layers with the learned potential PET-MAD (80 atoms): 1,300 s on 16 vCPUs (AMD EPYC).", "anneals by molecular dynamics, and relaxations with a learned potential, and not DFT (70 atoms): 71 s on one shared H100.", "relaxations with a learned potential, and not DFT, 2 runs (70 to 71 atoms): 1 s each on one shared H100.", "rev-vdW-DF2 relaxation of a slab in our DFT code, 9 runs (70 to 71 atoms): 24 to 164 s each on 16 vCPUs (AMD EPYC, Intel Xeon).", "rev-vdW-DF2 single point on a slab in our DFT code, with a search for lower electronic states, 4 runs (70 to 71 atoms): 28 to 432 s each on 16 vCPUs (AMD EPYC, Intel Xeon).", "a search for a fragment's poses with the learned potential PET-MAD (65 atoms): 42 s on 16 vCPUs (AMD EPYC).", "a search for a fragment's poses among spectators with the learned potential PET-MAD (71 atoms): 222 s on 16 vCPUs (Intel Xeon).", "r²SCAN+rVV10 single point on a slab in our DFT code, with a search for lower electronic states, 2 runs (70 to 71 atoms): 76 s each on 16 vCPUs (AMD EPYC).", "optB88-vdW single point on a slab in our DFT code, with a search for lower electronic states, 2 runs (70 to 71 atoms): 55 to 104 s each on 16 vCPUs (Intel Xeon).", "RPBE single point on a slab in our DFT code, with a search for lower electronic states, 2 runs (70 to 71 atoms): 14 to 22 s each on 16 vCPUs (AMD EPYC).", "rev-vdW-DF2 force constants of an adsorbate by finite differences in our DFT code (71 atoms): 89 s on 16 vCPUs (AMD EPYC)."]}